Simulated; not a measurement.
{"fragment": "CHNH2", "formula": "CH3N", "face": "γ-TiAl(110)", "about": "Part of a network of reactions for the thermal atomic layer deposition of TiAl on itself. The slab was cut from the crystal at rev-vdW-DF2's lattice (a = 2.808, c = 4.064 Å), and is 8.4 Å thick, with its lowest 57% of atoms held and Al outermost. Its indices are those of the usual four-atom cell, whose a is √2 times that one. In rev-vdW-DF2 it had the lowest surface energy, by only 1 to 3%, of 8 endings of 5 low-index faces that aren't polar, each in its smallest cell, at chemical potentials midway between those of the film's equilibria with its two neighbouring solids. In rev-vdW-DF2's tests of this slab with Cl, CO and an adatom, a finer k-mesh than the energies' moved an energy of adsorption by up to 0.02 eV (1.3%), a wider cell (where the site was the same) by 0.02 eV (1.4%), and more held layers by 0.09 eV (6.0%), where the percentages are of those energies' mean size. The film is taken to be this form of the crystal, though it may grow in another, or be amorphous. The clean slab has no moment in rev-vdW-DF2, but r²SCAN+rVV10 has a magnetic state that is 5 meV an atom lower, which isn't used.", "method": "Plane-wave PAW DFT. rev-vdW-DF2 made the structures and vibrations, from starts that learned potentials proposed, and r²SCAN+rVV10, optB88-vdW and RPBE are single points on those structures. optB88-vdW is close kin to rev-vdW-DF2, so their agreement shows little, and RPBE has no dispersion, so it binds large fragments too weakly. A star marks what is adsorbed. Each fragment is alone in its cell on a clean face, where a film that grows is crowded and rough. Energies are electronic, with no zero-point energy unless they say so. The slab is Al48Ti36, with its lowest 48 atoms held, in a cell of 1.37 nm² by 25 Å, with a dipole correction. Its k-mesh is 2×2 shifted for structures and 3×3 for energies, which are extrapolated from a Gaussian smearing of 0.2 eV. Each energy had a search for lower electronic states. rev-vdW-DF2's also tested for a magnet, and the other methods have spin only where it found one. Free molecules and solids were relaxed in rev-vdW-DF2 too, in cells and meshes of their own, and each method has one cutoff for them and the slab. Atoms count as bonded within 1.22 times the sum of their covalent radii plus 0.1 Å, and hollows of different stacking aren't told apart. Wavenumbers are with the slab held still, so by the reduced mass the stretch of a bond to one of its atoms is too low, by up to about half where that atom is much the lighter.", "search": "The learned potential PET-MAD relaxed 40 starts, which were made by docking it at random sites. It then tried 16 changes to the lowest. Another learned potential relaxed 96 more starts. DFT relaxed 3 of the proposed structures.", "known_errors": ["Against 9 binding energies of H, O and small molecules on Ru, Rh and Ir, derived from measurements, the mean absolute error was 0.33 eV (29% of the mean size) in rev-vdW-DF2, 0.49 (43%) in r²SCAN+rVV10, 0.33 (29%) in optB88-vdW and 0.29 (25%) in RPBE. In rev-vdW-DF2, all of them were too strong. RPBE's error is mostly that of NH₃ and two alkanes, which it binds too weakly or not at all. In rev-vdW-DF2, 7 differences between them of over 0.2 eV (0.61 on average) were 25% off, and 100% had the right sign. So rev-vdW-DF2 missed our pass mark (0.2 eV and 25%, with differences under 50% off and 85% right in sign). Trends between faces are barely tested. No measured case had a halogen, a precursor or a large ligand, or was on Mo or a compound.", "A random 75 early fragments were searched again, about three times as hard and from another seed. In rev-vdW-DF2 that found a state over 0.1 eV lower (3% of a mean formation energy) in 6 of them, by at most 0.8 eV. The larger ones among them had had about 50 to 65 starts on PET-MAD, where later ones have 112."], "formation_energy_eV": {"reaction": "CH4(g) + NH3(g) → CHNH2* + 2 H2(g)", "rev-vdW-DF2": 1.03, "r²SCAN+rVV10": 1.15, "optB88-vdW": 1.04, "RPBE": 1.88, "range": "0.85 eV, 67% of their mean size (0.12 eV without RPBE)", "signs": "agree"}, "in_rev-vdW-DF2": {"bonded": "C to 2 Al and 2 Ti; H to 1 Ti; N to 1 Al", "bonds_to_the_slab_Å": {"C1–Al(s)": [2.14, 2.24], "C1–Ti(s)": [2.2, 2.23], "H2–Ti(s)": [1.91], "N3–Al(s)": [2.05]}, "own_bonds_Å": {"C1–H2": 1.16, "C1–N3": 1.51, "N3–H4": 1.03, "N3–H5": 1.02}, "bader_charge_e": -1.57, "bader_charges_e": {"C1": -1.06, "H2": -0.07, "N3": -1.17, "H4": 0.36, "H5": 0.38}, "work_function_eV": {"clean": 4.29, "with_it": 3.82}, "d_band_centre_of_the_bonded_atoms_when_clean_eV": 1.13, "largest_move_of_a_slab_atom_Å": 0.26, "poses_and_their_eV_above_it_on_the_structures_mesh": [["C to 2 Al and 2 Ti; H to 1 Ti; N to 1 Al", 0.0], ["C to 2 Al and 1 Ti; N to 1 Al", 0.44]], "structure_Å": "C1 0.00 0.00 0.44; H2 -0.10 1.15 0.55; N3 0.82 -0.24 1.69; H4 0.66 0.46 2.43; H5 0.65 -1.19 2.06; Ti(s) 0.06 -1.40 -1.26; Ti(s) 0.12 1.35 -1.33; Al(s) 2.22 -0.10 0.20; Al(s) -2.11 -0.12 0.12"}, "run_times": ["a search for a fragment's poses with the learned potential PET-MAD (89 atoms): 177 s on 16 vCPUs (AMD EPYC).", "relaxations with a learned potential, and not DFT (89 atoms): 14 s on one shared H100.", "rev-vdW-DF2 relaxation of a slab, 4 runs (84 to 89 atoms): 24 to 309 s each on 16 vCPUs (AMD EPYC, Intel Xeon).", "rev-vdW-DF2 single point on a slab, with a search for lower electronic states, 3 runs (84 to 89 atoms): 22 to 387 s each on 16 vCPUs (AMD EPYC, Intel Xeon).", "r²SCAN+rVV10 single point on a slab, with a search for lower electronic states, 2 runs (84 to 89 atoms): 85 to 756 s each on 16 vCPUs (AMD EPYC, Intel Xeon).", "optB88-vdW single point on a slab, with a search for lower electronic states, 2 runs (84 to 89 atoms): 35 to 52 s each on 16 vCPUs (AMD EPYC).", "RPBE single point on a slab, with a search for lower electronic states, 2 runs (84 to 89 atoms): 26 to 32 s each on 16 vCPUs (AMD EPYC).", "rev-vdW-DF2 force constants of an adsorbate by finite differences in the DFT code (89 atoms): 570 s on 16 vCPUs (Intel Xeon)."]}